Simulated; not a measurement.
{"formula": "EuB4O7", "space_group": "Pmn2_1", "property": "piezoelectric response", "method": {"name": "r²SCAN, from the Berry phases and stresses of strained cells, the Born charges and the vibrations at Γ, at 0 K, with those charges from Berry phases, and with the electronic permittivity in HSE06, in its magnetic order", "program": "dft", "known_error": "In our tests of r²SCAN on three crystals like wurtzite, d₃₃ was 2 to 20% from the measured one, and a soft crystal's coefficients, or those whose electrons' and atoms' parts largely cancel, can be much further off; none of those tests was on a magnet."}, "notes": ["The coefficients are the independent ones of one domain, in Voigt's notation, with x along a and y in the plane of a and b. e is for a held strain, and d for a free crystal. Both change sign in the inverted crystal.", "The remaining notes are on the crystal's structure and ground state.", "r²SCAN can make the volume of a compound of divalent Eu 5% too small.", "r²SCAN puts europium's filled 4f states too high, so the real gap may be much wider than r²SCAN's.", "r²SCAN can choose the wrong magnetic order, or give one to a crystal that really has none."], "caution": "The crystal's structure or ground state is in some doubt; see the notes after the results.", "structure": {"cell": {"a": 10.723, "b": 4.43, "c": 4.237}, "sites": [["Eu", "2a", 0, 0.2101, 0], ["B", "4b", 0.1216, 0.6739, 0.4721], ["B", "4b", 0.2489, 0.822, 0.9969], ["O", "2a", 0, 0.7723, 0.5786], ["O", "4b", 0.1355, 0.7264, 0.1361], ["O", "4b", 0.1415, 0.3572, 0.544], ["O", "4b", 0.2222, 0.8681, 0.64]], "relaxed_in": "r²SCAN", "starting_structure": "a measured one from the Crystallography Open Database"}, "values": {"largest_longitudinal_e_C_per_m2": 0.54, "largest_longitudinal_d_pC_per_N": 1.7, "largest_shear_d_pC_per_N": 2.6, "size_of_hydrostatic_d_pC_per_N": 2.7, "largest_longitudinal_g_mV_m_per_N": 20.6, "largest_thickness_coupling_k2_percent": 1.1, "largest_shear_thickness_coupling_k2_percent": 1.2, "largest_clamped_film_e31f_C_per_m2": 0.67, "largest_harvesting_figure_GPa": 5.2, "e_C_per_m2": {"e15": -0.35, "e24": -0.1, "e31": -0.68, "e32": -0.57, "e33": -0.05}, "d_pC_per_N": {"d15": -2.6, "d24": -0.9, "d31": -2.0, "d32": -1.2, "d33": 0.4}, "elastic_constants_GPa": {"C11": 306, "C12": 87.6, "C13": 70.0, "C22": 352, "C23": 60.9, "C33": 377, "C44": 118, "C55": 135, "C66": 131}}, "ground_state": {"method": "r²SCAN", "program": "dft", "energy_above_hull_meV_per_atom": 0, "magnetic_order": "ferromagnetic", "kind_of_order_is_decided_in_this_method": false}, "notes_on_the_results": {"notes": ["Perturbation theory here doesn't take r²SCAN with spin, so the electronic permittivity, on which k² and g rest in part, is HSE06's. In our tests HSE06's electronic permittivity was 5% below the measured one in MnO, but 20 and 51% above it in two compounds of Eu.", "The longitudinal e is largest in size along (x, y, z) = (0.81, 0.00, 0.59), at −0.54 C/m². Of that, −0.21 comes from the electrons with the atoms held, and −0.33 from the atoms' shifts, to which the vibration at 128 cm⁻¹ (50% Eu, 38% O and 12% B, by kinetic energy) gives −0.40.", "A plate's most nearly longitudinal thickness vibration has a coupling k² of up to 1.1%, with the plate's normal along (x, y, z) = (0.84, 0.00, 0.54). Along it, the static permittivity with the cell held is 9.1, and the stiffness against stretching is 327 GPa. A shear thickness vibration's k² is up to 1.2%, with the normal along a. Its motion is along (x, y, z) = (0.00, 0.00, 1.00), with an e of 0.35 C/m² in size and a stiffness at zero field of 135 GPa. The static permittivity along that normal is 8.8.", "In a film that its substrate holds in the plane, the transverse coefficient e₃₁,f, which is the charge on its faces for a stretch in the plane, is up to 0.67 C/m² in size, with the film's normal along c. With that normal, e₃₁,f is −0.67 C/m² for a stretch along (x, y, z) = (1.00, 0.00, 0.00), against −0.57 for one across that. Of the −0.67, −0.42 comes from the electrons with the atoms held, and −0.25 from the atoms' shifts, to which the vibration at 128 cm⁻¹ (50% Eu, 38% O and 12% B, by kinetic energy) gives −0.53. The harvesting figure e₃₁,f²/ε is up to 5.2 GPa, with the normal along c, where the film's relative permittivity is 9.8.", "In size, the largest longitudinal d is 1.7 pC/N, along (x, y, z) = (0.83, 0.00, 0.55). The largest voltage coefficient g of a plate with electrodes on its faces, which is d over the free crystal's permittivity, both along its normal, is 20.6 mV m/N, along (x, y, z) = (0.84, 0.00, 0.54). The largest shear coefficient of any cut is 2.6 pC/N in size, with the field along a, and the shear in a plane that contains the field. The hydrostatic coefficient, which is the polarisation that an equal pressure on all sides gives, is 2.7 pC/N in size. For a field along the polar axis, in whichever sense gives the larger result, the least of the three principal strain coefficients is −0.4 pC/N. That is no further from zero than its error of 0.8 pC/N, so its sign isn't settled.", "For comparison, the crystal was relaxed again and calculated wholly in PBEsol, with a U of 8.8 eV on Eu. Its volume there is 0.1% smaller. Its gap on the k-mesh is then 5.85 eV. That gives a largest longitudinal e of 0.57 C/m² and d of 1.8 pC/N. That relaxation, and any run in PBEsol with phonons or Berry phases, count in this record's times, but not in its values.", "The remaining notes are on the crystal's structure and ground state.", "Going by its formulas, the lowest mixture of competing phases holds more trivalent Eu than the crystal does. r²SCAN binds that ion too weakly, and so puts the crystal too low against that mixture.", "The magnetic order is undecided, since the lowest states are too close to rank with confidence.", "The gap depends on the order: in r²SCAN and on the same k-points, another state, with opposed spins and no net moment, has a gap that is 0.21 eV wider."]}, "run_times": {"this_property": ["r²SCAN finite-difference Γ-point phonons with their ground state (24 atoms, 80 k-points, spin-polarised): 6.1 min on 16 vCPUs (AMD EPYC).", "r²SCAN single point with Berry-phase polarisation, 46 runs (24 atoms, spin-polarised): from 12 s (108 k-points) to 46 s (147 k-points) on 16 vCPUs, summing to 18 min.", "HSE06 single point (24 atoms, 24 k-points, spin-polarised): 29 s on 16 vCPUs (AMD EPYC).", "HSE06 DFPT permittivity and Born charges with their ground state (24 atoms, 24 k-points, further k-points of its own for the field's response, spin-polarised): 5.5 min on 16 vCPUs (AMD EPYC).", "PBEsol+U single point (24 atoms, 60 k-points, spin-polarised): 20 s on 4 vCPUs (AMD EPYC).", "PBEsol+U single point (24 atoms, 196 k-points, spin-polarised): 18 s on 16 vCPUs (AMD EPYC).", "PBEsol+U relaxation (24 atoms, 60 k-points, spin-polarised, 5 steps): 22 s on 16 vCPUs (AMD EPYC).", "PBEsol+U single point with band energies, 2 runs (24 atoms, 196 k-points, spin-polarised): 21 s (bands at 14 k-points) and 22 s (bands at 87 k-points) on 16 vCPUs (AMD EPYC).", "PBEsol+U DFPT Γ-point phonons, permittivity and Born charges with their ground state (24 atoms, 60 k-points, further k-points of its own for the field's response, spin-polarised): 95 s on 16 vCPUs (AMD EPYC).", "PBEsol+U single point with Berry-phase polarisation (24 atoms, 108 k-points, spin-polarised): 36 s on 4 vCPUs (AMD EPYC).", "PBEsol+U single point with Berry-phase polarisation, 6 runs (24 atoms, 108 k-points, spin-polarised): 9 to 13 s each on 16 vCPUs (AMD EPYC), summing to 63 s.", "Together these used 9.2 vCPU-hours."]}}